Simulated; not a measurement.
{"formula": "CuCrTiS4", "space_group": "Imma", "property": "magnetic moments under pressure", "method": {"name": "r²SCAN, from cells of slightly less and more volume with the shape and atoms relaxed, at 0 K", "program": "dft", "known_error": "In our tests of r²SCAN on three strongly magnetic metals, the net moment's fall with pressure was within 12% of the measured one in two of them, but three times too small in YFe₂, and in 29 crystals whose d ln m/d ln V was 1 or more, another meta-GGA found no magnetic order in half, and typically differed by a factor of two in the rest."}, "notes": ["The remaining notes are on the crystal's structure and ground state.", "r²SCAN can give a metal moments that are too large, or that the real one lacks, and can choose the wrong order."], "caution": "The crystal's structure or ground state is in some doubt; see the notes after the results.", "values": {"log_moment_slope_with_log_volume": 0.42, "hydrostatic_bulk_modulus_GPa": 97.0}, "structure": {"cell": {"a": 6.971, "b": 7.095, "c": 9.914}, "sites": [["Cu", "4e", 0, 0.25, 0.6249], ["Cr", "4a", 0, 0, 0], ["Ti", "4c", 0.25, 0.25, 0.25], ["S", "8h", 0, 0.0101, 0.2441], ["S", "8i", 0.2347, 0.25, 0.0054]], "relaxed_in": "r²SCAN", "starting_structure": "a calculated one from the Materials Project"}, "ground_state": {"method": "r²SCAN", "program": "dft", "energy_above_hull_meV_per_atom": 0, "magnetic_order": "antiferromagnetic"}, "notes_on_the_results": {"notes": ["With 2% less and more volume (steps of 0.02 in ln V), and the shape and atoms relaxed, in the same magnetic order, the pressure changes by +2.03 and −1.85 GPa, which is a bulk modulus of 97.0 GPa. Each 1% of volume changes a by 0.34%, b by 0.31% and c by 0.35%.", "The integral of the spin density's size, which is 0.49 μB per atom, changes by −0.84% when squeezed and by +0.84% when stretched, so d ln m/d ln V is 0.42.", "The remaining notes are on the crystal's structure and ground state.", "The ground state's bands, in r²SCAN, touch or overlap only slightly, and that functional can close a real gap."]}, "run_times": {"this_property": ["r²SCAN relaxation in a fixed cell, 6 runs (28 atoms, 200 k-points, spin-polarised): from 48 s (2 steps) to 2.3 min (4 steps) on 16 vCPUs (AMD EPYC), summing to 9.2 min."]}}